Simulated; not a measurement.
{"formula": "BeO", "space_group": "P6_3mc", "property": "relaxed structure and ground state", "method": {"name": "PBEsol", "program": "dft", "in_general": "The crystal is relaxed with density functional theory in a plane-wave PAW code, using PBEsol, a GGA functional, with spin. DFT starts from a learned potential's guess (PET-MAD or PET-OMat) where that lies near the starting structure, and from the starting structure too where the guess goes far. A few collinear magnetic orders are tried wherever a moment survives, and the relaxation keeps the starting symmetry unless such an order lowers it. All this is at 0 K, for perfectly ordered crystals, without zero-point energy, spin–orbit coupling, a Hubbard U or long-range dispersion forces."}, "structure": {"cell": {"a": 2.693, "c": 4.373}, "sites": [["Be", "2b", "1/3", "2/3", 0], ["O", "2b", "1/3", "2/3", 0.3777]], "relaxed_in": "PBEsol", "starting_structure": "a measured one from the Crystallography Open Database", "before_relaxation": {"space_group": "P6_3mc", "cell": {"a": 2.698, "c": 4.38}, "sites": [["Be", "2b", "1/3", "2/3", 0], ["O", "2b", "1/3", "2/3", 0.378]]}}, "values": {"volume_Å3_per_atom": 6.87, "density_g_per_cm3": 3.02, "formation_energy_eV_per_atom": -2.814, "band_gap_eV": 7.51, "least_direct_gap_eV": 7.51, "magnetic_order": "none"}, "measured": ["Measured at an unlisted temperature: a = 2.698 Å and c = 4.380 Å (Wyckoff, Crystal Structures, volume 1, 1963; COD 9008861). The relaxed volume is 0.5% smaller. In the measured cell, the relaxed fractional coordinates put every atom within 0.01 Å of its measured place."], "notes_on_the_results": {"notes": ["Relaxed BeO: space group P6_3mc, 4 atoms in the primitive cell, 6.87 Å³ per atom, 3.02 g/cm³", "Neighbours: Be has 4 O (3 at 1.64 and 1 at 1.65 Å) [BeO₄ tetrahedron]. O has 4 Be (3 at 1.64 and 1 at 1.65 Å). The shortest Be–Be distance is 2.68 Å.", "Formation energy: −2.814 eV per atom, from hcp Be (space group P6_3/mmc) and O₂ molecules.", "Magnetism: no moments survive from a start with parallel spins.", "Band gap (PBEsol): 7.51 eV, direct, at Γ."]}, "run_times": {"this_calculation": ["PBEsol single point, 2 runs (4 atoms): 1 s (1,764 k-points) and 3 s (486 k-points, spin-polarised) on 4 vCPUs (Intel Xeon).", "PBEsol relaxation (4 atoms, 486 k-points, 4 steps): 5 s on 4 vCPUs (Intel Xeon).", "PBEsol single point with band energies, 2 runs (4 atoms, 486 k-points): 1 s (bands at 174 k-points) and 1 s (bands at 3 k-points) on 4 vCPUs (Intel Xeon).", "Together these used 44 vCPU-seconds."]}}